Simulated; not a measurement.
{"formula": "TlHg2UI6", "space_group": "R-3", "property": "magnetic ground state among collinear orders", "method": {"name": "r²SCAN+U (U = 1 eV on uranium)", "program": "dft", "known_error": "On oxides and halides of Ce and uranium we have tested it on only two measured magnets, which are too few to give its error."}, "notes": ["The moments are spins alone, and a site's is that within a sphere whose radius is about 0.4 of its atom's shortest bond.", "The values with spin–orbit coupling rest on a further run, with no atom moved and the spins started along c. All the others leave it out. A small change in an actinide's spin doesn't show that the coupling matters little.", "The moments on uranium are the spins alone, without the orbital moment, which opposes the spin and is usually as large or larger. The real moments on uranium, and their order, may be quite different, or they may vanish.", "In our tests on UO₂, CeO₂ and CeF₃, the gap in r²SCAN+U was about 1 to 3 eV too narrow (against the measured gaps in Chen and Kaltsoyannis, J. Phys. Chem. C 126, 11426, 2022; Lukens et al., Chemical Science, 2023; and Itoh et al., Journal of Luminescence, 2009)."], "caution": "Some of these results are doubtful; see the notes after them.", "structure": {"cell": {"a": 9.453, "c": 17.465}, "sites": [["Tl", "3a", 0, 0, 0], ["Hg", "6c", 0, 0, 0.1964], ["U", "3b", 0, 0, 0.5], ["I", "18f", 0.0325, 0.2702, 0.5954]], "relaxed_in": "r²SCAN+U (U = 1 eV on uranium)", "starting_structure": "a calculated one from the Alexandria database"}, "values": {"magnetic_order": "antiferromagnetic", "kind_of_order_is_decided_in_this_method": true, "net_moment_μB_per_formula_unit": 0.0, "site_moments_μB": {"U": [1.59, -1.59], "I": [0.08, -0.08]}, "with_spin_orbit": {"sizes_of_spin_moments_μB": {"U": 1.43}}, "without_it_on_the_same_k_points": {"sizes_of_spin_moments_μB": {"U": 1.59}}, "list_of_orders": [{"order": "the ground state's order (spins opposed in 2/3 of the U–U pairs at 7.98 Å)", "energy_meV_per_magnetic_atom": -3.5}, {"order": "spins opposed in all of the U–U pairs at 7.98 Å", "energy_meV_per_magnetic_atom": -3.3}, {"order": "spins opposed in 1/3 of the U–U pairs at 7.98 Å", "energy_meV_per_magnetic_atom": -3.0}, {"order": "parallel spins", "energy_meV_per_magnetic_atom": 0}]}, "ground_state": {"method": "r²SCAN+U", "program": "dft", "energy_above_hull_meV_per_atom": 175}, "notes_on_the_results": {"notes": ["By their coarse meshes of k-points, the list's energies can be several meV off.", "Spins are opposed in 2/3 of the U–U pairs at 7.98 Å and in 2/3 at 9.45 Å. The spins form alternating (012) layers, 6.0 Å apart. With its spins parallel, the net moment is 1.00 μB per formula unit, which counts the spin outside the spheres too.", "This is the lowest state found from five collinear starts. The list's distances and energies, per U, are from rougher runs with fewer k-points, on the structure relaxed from parallel spins. With the full k-points, and relaxed only where that promised a gain, this state lies 3.4 meV per U below parallel spins. Relaxing this order promised next to no gain, so its structure is the one to which the parallel start relaxed. The list leaves out the state without moments, which lies at +1001.", "The electrons with a U may settle in several states, and this is the lowest that a search found in this cell.", "The ground state's band edges weren't searched for again with spin–orbit coupling, so its gap with that may be too wide."]}}